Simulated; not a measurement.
{"formula": "Mn2GeS4", "space_group": "Pnma", "property": "infrared spectrum", "method": {"name": "r²SCAN, from the harmonic vibrations at Γ and the Born charges, with those charges from Berry phases, and with the electronic permittivity in HSE06", "program": "dft", "known_error": "In our tests of r²SCAN on 200 measured infrared and Raman lines of 41 crystals, half of the frequencies were within 1.6% and nine in ten within 7%, soft ones worst, but no intensity was compared with a measurement; none of those tests was on a magnet."}, "notes": ["In our tests HSE06's electronic permittivity was 5% below the measured one in MnO, and 7 to 25% below PBEsol+U's in four oxides.", "By symmetry, the optical modes are 11Ag + 7B1g + 11B2g + 7B3g, seen in Raman spectra alone; 13B1u + 9B2u + 13B3u, seen in infrared spectra alone; and 10Au, seen in neither.", "Only a few kinds of bond are examined in naming a mode's motion, so it may also stretch others.", "The lines are at their harmonic, transverse frequencies. Stability away from Γ wasn't calculated. Intensities are areas, averaged over directions and for a mole of the formula as it's written. A relative one has the largest as 100, and is null where symmetry forbids the line. Brackets give the direction of the field that is absorbed. Only the main shares of the kinetic energy are given.", "The remaining notes are on the crystal's structure and ground state.", "r²SCAN can choose the wrong magnetic order, or give one to a crystal that really has none."], "caution": "Some of these results are doubtful; see the notes after them.", "structure": {"cell": {"a": 12.717, "b": 7.403, "c": 6.021}, "sites": [["Mn", "4a", 0, 0, 0], ["Mn", "4c", 0.2287, 0.25, 0.4933], ["Ge", "4c", 0.4105, 0.25, 0.9146], ["S", "4c", 0.0702, 0.25, 0.7426], ["S", "4c", 0.4073, 0.25, 0.2789], ["S", "8d", 0.1677, 0.5157, 0.2495]], "relaxed_in": "r²SCAN", "starting_structure": "a calculated one from the Materials Project"}, "values": {"infrared_active_lines": 35, "strongest_line_cm-1": 263, "its_intensity_km_per_mol": 375, "total_intensity_km_per_mol": 2571, "highest_polar_longitudinal_frequency_cm-1": 438, "lines": [{"frequency_cm-1": 52, "symmetry": "Au", "relative_intensity": null, "raman_active": false, "kinetic_energy": "Mn 47%, S 35%, Ge 19%"}, {"frequency_cm-1": 60, "symmetry": "B3u (∥ a)", "relative_intensity": 0, "raman_active": false, "kinetic_energy": "Mn 41%, S 34%, Ge 25%", "motion": "shifts GeS₄ groups"}, {"frequency_cm-1": 67, "symmetry": "B3g", "relative_intensity": null, "raman_active": true, "kinetic_energy": "Mn 63%, S 23%"}, {"frequency_cm-1": 74, "symmetry": "B2u (∥ b)", "relative_intensity": 1, "raman_active": false, "kinetic_energy": "Mn 75%, S 21%"}, {"frequency_cm-1": 75, "symmetry": "Au", "relative_intensity": null, "raman_active": false, "kinetic_energy": "Mn 61%, S 29%"}, {"frequency_cm-1": 76, "symmetry": "Ag", "relative_intensity": null, "raman_active": true, "kinetic_energy": "Mn 59%, S 29%"}, {"frequency_cm-1": 86, "symmetry": "Au", "relative_intensity": null, "raman_active": false, "kinetic_energy": "Mn 68%, S 16%, Ge 15%"}, {"frequency_cm-1": 90, "symmetry": "B2u (∥ b)", "relative_intensity": 0, "raman_active": false, "kinetic_energy": "Mn 85%, S 15%"}, {"frequency_cm-1": 93, "symmetry": "B2g", "relative_intensity": null, "raman_active": true, "kinetic_energy": "Ge 47%, Mn 30%, S 23%", "motion": "shifts GeS₄ groups"}, {"frequency_cm-1": 93, "symmetry": "B1g", "relative_intensity": null, "raman_active": true, "kinetic_energy": "Ge 50%, S 28%, Mn 22%", "motion": "shifts GeS₄ groups"}, {"frequency_cm-1": 96, "symmetry": "B2u (∥ b)", "relative_intensity": 11, "raman_active": false, "kinetic_energy": "Mn 75%"}, {"frequency_cm-1": 98, "symmetry": "B1u (∥ c)", "relative_intensity": 0, "raman_active": false, "kinetic_energy": "Mn 63%, S 21%, Ge 16%"}, {"frequency_cm-1": 98, "symmetry": "Ag", "relative_intensity": null, "raman_active": true, "kinetic_energy": "Ge 45%, S 28%, Mn 26%", "motion": "shifts GeS₄ groups"}, {"frequency_cm-1": 99, "symmetry": "B1u (∥ c)", "relative_intensity": 0, "raman_active": false, "kinetic_energy": "Mn 79%, S 19%"}, {"frequency_cm-1": 107, "symmetry": "Au", "relative_intensity": null, "raman_active": false, "kinetic_energy": "Mn 81%"}, {"frequency_cm-1": 109, "symmetry": "B1u (∥ c)", "relative_intensity": 0, "raman_active": false, "kinetic_energy": "Mn 69%, Ge 18%"}, {"frequency_cm-1": 109, "symmetry": "B3u (∥ a)", "relative_intensity": 6, "raman_active": false, "kinetic_energy": "Mn 64%, Ge 24%"}, {"frequency_cm-1": 113, "symmetry": "B2g", "relative_intensity": null, "raman_active": true, "kinetic_energy": "S 38%, Mn 32%, Ge 30%"}, {"frequency_cm-1": 113, "symmetry": "B3u (∥ a)", "relative_intensity": 0, "raman_active": false, "kinetic_energy": "Mn 73%, Ge 18%"}, {"frequency_cm-1": 117, "symmetry": "B1u (∥ c)", "relative_intensity": 0, "raman_active": false, "kinetic_energy": "Mn 42%, Ge 36%, S 22%"}, {"frequency_cm-1": 120, "symmetry": "B3g", "relative_intensity": null, "raman_active": true, "kinetic_energy": "Ge 50%, S 27%, Mn 22%", "motion": "shifts GeS₄ groups"}, {"frequency_cm-1": 128, "symmetry": "Ag", "relative_intensity": null, "raman_active": true, "kinetic_energy": "Mn 49%, Ge 29%, S 22%"}, {"frequency_cm-1": 132, "symmetry": "B1g", "relative_intensity": null, "raman_active": true, "kinetic_energy": "Mn 62%, S 34%"}, {"frequency_cm-1": 140, "symmetry": "B3g", "relative_intensity": null, "raman_active": true, "kinetic_energy": "S 91%", "motion": "turns GeS₄ groups"}, {"frequency_cm-1": 140, "symmetry": "Ag", "relative_intensity": null, "raman_active": true, "kinetic_energy": "Mn 39%, S 37%, Ge 24%"}, {"frequency_cm-1": 146, "symmetry": "B2g", "relative_intensity": null, "raman_active": true, "kinetic_energy": "S 39%, Mn 30%, Ge 30%"}, {"frequency_cm-1": 151, "symmetry": "B2u (∥ b)", "relative_intensity": 17, "raman_active": false, "kinetic_energy": "Mn 63%, Ge 22%, S 16%"}, {"frequency_cm-1": 151, "symmetry": "B1g", "relative_intensity": null, "raman_active": true, "kinetic_energy": "S 83%", "motion": "turns GeS₄ groups"}, {"frequency_cm-1": 162, "symmetry": "Au", "relative_intensity": null, "raman_active": false, "kinetic_energy": "S 68%, Mn 32%", "motion": "turns GeS₄ groups"}, {"frequency_cm-1": 164, "symmetry": "B2g", "relative_intensity": null, "raman_active": true, "kinetic_energy": "Mn 74%"}, {"frequency_cm-1": 165, "symmetry": "B3u (∥ a)", "relative_intensity": 28, "raman_active": false, "kinetic_energy": "Mn 64%, S 27%"}, {"frequency_cm-1": 168, "symmetry": "B3u (∥ a)", "relative_intensity": 32, "raman_active": false, "kinetic_energy": "Mn 79%, S 20%"}, {"frequency_cm-1": 170, "symmetry": "B2u (∥ b)", "relative_intensity": 6, "raman_active": false, "kinetic_energy": "S 84%", "motion": "turns GeS₄ groups"}, {"frequency_cm-1": 176, "symmetry": "Au", "relative_intensity": null, "raman_active": false, "kinetic_energy": "Mn 55%, S 33%", "motion": "stretches Mn–S"}, {"frequency_cm-1": 176, "symmetry": "Ag", "relative_intensity": null, "raman_active": true, "kinetic_energy": "S 92%", "motion": "turns GeS₄ groups"}, {"frequency_cm-1": 176, "symmetry": "B1u (∥ c)", "relative_intensity": 63, "raman_active": false, "kinetic_energy": "Mn 63%, S 22%", "motion": "stretches Mn–S"}, {"frequency_cm-1": 179, "symmetry": "B1g", "relative_intensity": null, "raman_active": true, "kinetic_energy": "S 94%", "motion": "turns GeS₄ groups"}, {"frequency_cm-1": 180, "symmetry": "B3g", "relative_intensity": null, "raman_active": true, "kinetic_energy": "S 99%"}, {"frequency_cm-1": 186, "symmetry": "B2g", "relative_intensity": null, "raman_active": true, "kinetic_energy": "S 98%", "motion": "stretches Mn–S"}, {"frequency_cm-1": 195, "symmetry": "B3u (∥ a)", "relative_intensity": 4, "raman_active": false, "kinetic_energy": "Mn 75%, S 20%", "motion": "stretches Mn–S"}, {"frequency_cm-1": 199, "symmetry": "B1u (∥ c)", "relative_intensity": 0, "raman_active": false, "kinetic_energy": "Mn 83%"}, {"frequency_cm-1": 207, "symmetry": "Au", "relative_intensity": null, "raman_active": false, "kinetic_energy": "S 86%", "motion": "stretches Mn–S"}, {"frequency_cm-1": 210, "symmetry": "B2u (∥ b)", "relative_intensity": 92, "raman_active": false, "kinetic_energy": "S 68%, Mn 26%", "motion": "stretches Mn–S"}, {"frequency_cm-1": 212, "symmetry": "B3u (∥ a)", "relative_intensity": 15, "raman_active": false, "kinetic_energy": "S 79%, Mn 15%", "motion": "stretches Mn–S"}, {"frequency_cm-1": 213, "symmetry": "B1u (∥ c)", "relative_intensity": 2, "raman_active": false, "kinetic_energy": "S 90%", "motion": "stretches Mn–S"}, {"frequency_cm-1": 213, "symmetry": "B1g", "relative_intensity": null, "raman_active": true, "kinetic_energy": "S 98%", "motion": "bends GeS₄ groups"}, {"frequency_cm-1": 216, "symmetry": "Au", "relative_intensity": null, "raman_active": false, "kinetic_energy": "S 65%, Mn 31%", "motion": "stretches Mn–S"}, {"frequency_cm-1": 220, "symmetry": "B2g", "relative_intensity": null, "raman_active": true, "kinetic_energy": "S 91%", "motion": "stretches Mn–S"}, {"frequency_cm-1": 226, "symmetry": "Ag", "relative_intensity": null, "raman_active": true, "kinetic_energy": "S 79%, Mn 16%", "motion": "bends GeS₄ groups"}, {"frequency_cm-1": 228, "symmetry": "B3u (∥ a)", "relative_intensity": 39, "raman_active": false, "kinetic_energy": "S 67%, Mn 26%", "motion": "stretches Mn–S"}, {"frequency_cm-1": 231, "symmetry": "B1u (∥ c)", "relative_intensity": 13, "raman_active": false, "kinetic_energy": "S 71%, Mn 26%", "motion": "stretches Mn–S"}, {"frequency_cm-1": 232, "symmetry": "B2u (∥ b)", "relative_intensity": 0, "raman_active": false, "kinetic_energy": "S 82%, Mn 17%", "motion": "turns GeS₄ groups"}, {"frequency_cm-1": 233, "symmetry": "B3g", "relative_intensity": null, "raman_active": true, "kinetic_energy": "S 94%", "motion": "stretches Mn–S"}, {"frequency_cm-1": 233, "symmetry": "Ag", "relative_intensity": null, "raman_active": true, "kinetic_energy": "S 92%", "motion": "bends GeS₄ groups"}, {"frequency_cm-1": 245, "symmetry": "Au", "relative_intensity": null, "raman_active": false, "kinetic_energy": "S 88%", "motion": "bends GeS₄ groups"}, {"frequency_cm-1": 247, "symmetry": "B2u (∥ b)", "relative_intensity": 6, "raman_active": false, "kinetic_energy": "S 89%", "motion": "bends GeS₄ groups"}, {"frequency_cm-1": 249, "symmetry": "B3g", "relative_intensity": null, "raman_active": true, "kinetic_energy": "S 95%", "motion": "bends GeS₄ groups"}, {"frequency_cm-1": 250, "symmetry": "B1g", "relative_intensity": null, "raman_active": true, "kinetic_energy": "S 94%", "motion": "bends GeS₄ groups"}, {"frequency_cm-1": 251, "symmetry": "B2g", "relative_intensity": null, "raman_active": true, "kinetic_energy": "S 76%, Mn 18%", "motion": "bends GeS₄ groups"}, {"frequency_cm-1": 252, "symmetry": "B1u (∥ c)", "relative_intensity": 6, "raman_active": false, "kinetic_energy": "S 81%", "motion": "bends GeS₄ groups"}, {"frequency_cm-1": 261, "symmetry": "B3u (∥ a)", "relative_intensity": 2, "raman_active": false, "kinetic_energy": "S 89%", "motion": "bends GeS₄ groups"}, {"frequency_cm-1": 263, "symmetry": "B1u (∥ c)", "relative_intensity": 100, "raman_active": false, "kinetic_energy": "S 68%, Ge 20%", "motion": "bends GeS₄ groups"}, {"frequency_cm-1": 272, "symmetry": "B3u (∥ a)", "relative_intensity": 0, "raman_active": false, "kinetic_energy": "S 62%, Ge 24%", "motion": "bends GeS₄ groups"}, {"frequency_cm-1": 275, "symmetry": "Ag", "relative_intensity": null, "raman_active": true, "kinetic_energy": "S 75%, Ge 21%", "motion": "bends GeS₄ groups"}, {"frequency_cm-1": 278, "symmetry": "B2g", "relative_intensity": null, "raman_active": true, "kinetic_energy": "S 77%, Ge 20%", "motion": "bends GeS₄ groups"}, {"frequency_cm-1": 361, "symmetry": "B3u (∥ a)", "relative_intensity": 4, "raman_active": false, "kinetic_energy": "S 98%", "motion": "stretches Ge–S symmetrically"}, {"frequency_cm-1": 361, "symmetry": "Ag", "relative_intensity": null, "raman_active": true, "kinetic_energy": "S 96%", "motion": "stretches Ge–S"}, {"frequency_cm-1": 362, "symmetry": "B1u (∥ c)", "relative_intensity": 15, "raman_active": false, "kinetic_energy": "S 98%", "motion": "stretches Ge–S symmetrically"}, {"frequency_cm-1": 362, "symmetry": "B2g", "relative_intensity": null, "raman_active": true, "kinetic_energy": "S 97%", "motion": "stretches Ge–S symmetrically"}, {"frequency_cm-1": 366, "symmetry": "Ag", "relative_intensity": null, "raman_active": true, "kinetic_energy": "S 76%, Ge 24%", "motion": "stretches Ge–S antisymmetrically"}, {"frequency_cm-1": 367, "symmetry": "B3g", "relative_intensity": null, "raman_active": true, "kinetic_energy": "S 70%, Ge 30%", "motion": "stretches Ge–S antisymmetrically"}, {"frequency_cm-1": 367, "symmetry": "B2u (∥ b)", "relative_intensity": 82, "raman_active": false, "kinetic_energy": "S 70%, Ge 29%", "motion": "stretches Ge–S antisymmetrically"}, {"frequency_cm-1": 369, "symmetry": "B2g", "relative_intensity": null, "raman_active": true, "kinetic_energy": "S 74%, Ge 26%", "motion": "stretches Ge–S antisymmetrically"}, {"frequency_cm-1": 375, "symmetry": "B1g", "relative_intensity": null, "raman_active": true, "kinetic_energy": "S 69%, Ge 30%", "motion": "stretches Ge–S antisymmetrically"}, {"frequency_cm-1": 375, "symmetry": "Au", "relative_intensity": null, "raman_active": false, "kinetic_energy": "S 68%, Ge 30%", "motion": "stretches Ge–S antisymmetrically"}, {"frequency_cm-1": 381, "symmetry": "B3u (∥ a)", "relative_intensity": 65, "raman_active": false, "kinetic_energy": "S 72%, Ge 26%", "motion": "stretches Ge–S antisymmetrically"}, {"frequency_cm-1": 401, "symmetry": "B1u (∥ c)", "relative_intensity": 0, "raman_active": false, "kinetic_energy": "S 69%, Ge 28%", "motion": "stretches Ge–S antisymmetrically"}, {"frequency_cm-1": 412, "symmetry": "B1u (∥ c)", "relative_intensity": 73, "raman_active": false, "kinetic_energy": "S 72%, Ge 28%", "motion": "stretches Ge–S antisymmetrically"}, {"frequency_cm-1": 414, "symmetry": "B3u (∥ a)", "relative_intensity": 0, "raman_active": false, "kinetic_energy": "S 70%, Ge 30%", "motion": "stretches Ge–S antisymmetrically"}, {"frequency_cm-1": 415, "symmetry": "Ag", "relative_intensity": null, "raman_active": true, "kinetic_energy": "S 74%, Ge 26%", "motion": "stretches Ge–S antisymmetrically"}, {"frequency_cm-1": 417, "symmetry": "B2g", "relative_intensity": null, "raman_active": true, "kinetic_energy": "S 73%, Ge 27%", "motion": "stretches Ge–S antisymmetrically"}]}, "ground_state": {"method": "r²SCAN", "program": "dft", "energy_above_hull_meV_per_atom": 0, "magnetic_order": "antiferromagnetic"}, "notes_on_the_results": {"notes": ["The second strongest line, at 210 cm⁻¹, is 92% as strong as the strongest, so a small error could make them change places.", "The Born charges, as means over directions and each element's atoms, are 2.56 for Mn, 2.82 for Ge and −1.98 for S. A line's dipole needn't follow from the mean Born charges, since their principal values run from 1.72 to 3.03 for Mn, from 2.30 to 3.64 for Ge and from −2.89 to −1.35 for S.", "The remaining notes are on the crystal's structure and ground state.", "Without a U, the gap in r²SCAN of a compound with moments on an open d shell can be several times too narrow."]}, "run_times": {"this_property": ["r²SCAN finite-difference Γ-point phonons with their ground state (28 atoms, 48 k-points, spin-polarised): 26 min on 16 vCPUs (Intel Xeon).", "r²SCAN single point with Berry-phase polarisation, 26 runs (28 atoms, 90 k-points, spin-polarised): 35 s to 2.7 min each on 16 vCPUs, summing to 45 min.", "HSE06 single point (28 atoms, 18 k-points, spin-polarised): 77 s on 16 vCPUs (Intel Xeon).", "HSE06 DFPT permittivity and Born charges with their ground state (28 atoms, 18 k-points, further k-points of its own for the field's response, spin-polarised): 60 min on 32 vCPUs (Intel Xeon).", "Together these used 51 vCPU-hours."]}}